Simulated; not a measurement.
{"reaction": "PbH3 → PbH2 + H", "what": "Loss of H from lead trihydride as a radical, in the gas", "about": "Each species is calculated as one uncharged molecule in vacuum, in its lowest form found, whatever its form in a real solid, liquid or vapour. Molecules are chosen to fill series, and some have never been made.", "series": ["Loss of H from MH3 as a radical, in the gas", "Loss of X from PbX3 as a radical, in the gas", "Loss of H from PbHₙ as a radical, in the gas"], "method": {"program": "The DFT code, in Gaussian basis sets, with all electrons and scalar relativity (X2C).", "structures": "Shapes, conformers and spins were searched with the learned potential OrbMol-v2. The lowest few of each spin were then relaxed in PBE0-D3(BJ), which also gave the harmonic vibrations. That used x2c-TZVPPall on C and H, and the energies' basis on other atoms.", "energies": "Single points on those structures, each with a search for lower electronic states, in x2c-TZVPPall (quadruple zeta from K on) with added diffuse functions, and with no counterpoise correction. Open shells are unrestricted, and so is a singlet where that lowers it. Each species has the spin that is lowest in ωB97M-V, which is the main method. ωB97M(2) is a double hybrid.", "CCSD(T)": "On restricted Hartree–Fock orbitals, in x2c-TZVPPall, plus MP2's change on going to x2c-QZVPPall with added diffuse functions. Hf to Hg instead have cc-pwCVTZ-PP and cc-pwCVQZ-PP, with core potentials. The valence is correlated, with any shells just under it, and the rest is frozen. It isn't extrapolated to a complete basis.", "thermal_terms": "An ideal gas at 1 bar, of rigid rotors with PBE0-D3(BJ)'s unscaled harmonic vibrations. The entropy of modes under about 100 cm⁻¹ is damped by Grimme's formula. Only one conformer counts, so entropies and free energies of floppy molecules are rough. All the methods share these terms, and the spin–orbit shift.", "charges_and_bond_orders": "Intrinsic charges and spin populations come from the DFT code's own form of intrinsic atomic orbitals, and bond orders are Wiberg–Mayer indices in similar orbitals.", "spin_orbit_coupling": "Its shift is that of self-consistent two-component PBE0, in a triple-zeta basis with spin–orbit core potentials on heavy atoms. A light degenerate radical has its first-order lowering instead, and a free F, Cl or Br atom has its hydride's shift plus that lowering (an atom's from the DFT code's built-in PBE atom)."}, "check_against_measurements": "On 36 measured main-group bond enthalpies (nearly all to H, halogens or alkyls, and none of them to Ga or In), ωB97M-V is off by a mean of 10 kJ/mol (3.1%), and passes the marks that were set beforehand. Its changes between like molecules are 18% off, and 40 of the 40 clear ones have the right sign. The other methods' mean errors are PBE0-D3(BJ) 4.7% on 39, r²SCAN-D4 5.4% on 39, ωB97M(2) 3.3%, CCSD(T) 3.3% on 38. Cases that the two ωB97M functionals were probably fitted to don't count for those.", "check_of_the_search": "Of 139 random reactions that were searched again, with 2.5 times the effort and other random starts, 0 of 263 species and 2 of 32 saddles came out over 4 kJ/mol lower. The largest fall in a barrier was 41 kJ/mol (13%). The reaction enthalpies moved by a mean of 0.1 kJ/mol (0.04%). That leaves out 1 whose repeat hadn't ended.", "products_less_reactants": {"enthalpy_at_298_K_kJ_per_mol": {"ωB97M-V": 138.0, "PBE0-D3(BJ)": 134.9, "r²SCAN-D4": 145.1, "ωB97M(2)": 134.9, "CCSD(T)": 131.5}, "agreement": "The 5 values agree on its sign. They span 14 kJ/mol, or 10% of ωB97M-V's.", "its_parts_kJ_per_mol": {"ωB97M-V electronic energy": 156.0, "spin–orbit shift": -4.5, "PBE0-D3(BJ) zero-point energy": -18.9, "heating to 298 K": 5.3}, "PBE0-D3(BJ)_entropy_at_298_K_J_per_mol_K": 104, "ωB97M-V_Gibbs_energy_at_1_bar_kJ_per_mol": {"298 K": 107, "500 K": 86, "700 K": 64}, "D3(BJ)_dispersion's_part_of_PBE0's_value_kJ_per_mol": 1.2}, "the_broken_bond_in_PBE0-D3(BJ)": {"ligand": "H", "distances_Å": {"Pb–H": 1.775}, "bond_order": 0.95, "relaxed_force_constant_N_per_m": 178, "ligand's_intrinsic_charge_e": -0.11, "ligand's_Bader_charge_e": -0.25, "electronic_energy_to_part_the_unrelaxed_fragments_kJ_per_mol": 173, "their_relaxation_afterwards_kJ_per_mol": {"the rest": -21, "the ligand": 0}}, "ceilings_on_the_rate": {"method": "A rough ceiling, as no path was searched: the equilibrium constant, times the rate at which the two products would rejoin if every collision of hard spheres 5 Å across did so, and at most kT/h. A barrier to rejoining, a change of spin or the need to line up makes the real rate lower, perhaps by powers of ten. It's the forward rate alone, in the high-pressure limit, so a small molecule at a reactor's pressure can be far slower, and a surface far faster. The rates aren't checked against measurements, and an error of 10 kJ/mol changes one 8-fold at 300 °C. The methods share their entropies, whose error can be tenfold too, and isn't in the spread.", "200 °C": {"log10_of_the_rate_per_s": {"ωB97M-V": 0.8, "PBE0-D3(BJ)": 1.2, "r²SCAN-D4": 0.0, "ωB97M(2)": 1.1, "CCSD(T)": 1.5}, "spread_across_methods_in_powers_of_ten": 1.5, "in_ωB97M-V": {"set_by": "the products' parting", "ΔH_kJ_per_mol": 140, "log10_of_the_prefactor_of_exp(−ΔH/RT)_per_s": 16.2}}, "300 °C": {"log10_of_the_rate_per_s": {"ωB97M-V": 3.5, "PBE0-D3(BJ)": 3.7, "r²SCAN-D4": 2.8, "ωB97M(2)": 3.7, "CCSD(T)": 4.1}, "spread_across_methods_in_powers_of_ten": 1.2, "in_ωB97M-V": {"set_by": "the products' parting", "ΔH_kJ_per_mol": 140, "log10_of_the_prefactor_of_exp(−ΔH/RT)_per_s": 16.2}}, "400 °C": {"log10_of_the_rate_per_s": {"ωB97M-V": 5.3, "PBE0-D3(BJ)": 5.6, "r²SCAN-D4": 4.8, "ωB97M(2)": 5.6, "CCSD(T)": 5.8}, "spread_across_methods_in_powers_of_ten": 1.1, "in_ωB97M-V": {"set_by": "the products' parting", "ΔH_kJ_per_mol": 141, "log10_of_the_prefactor_of_exp(−ΔH/RT)_per_s": 16.3}}}, "species": [{"species": "PbH3", "name": "lead trihydride", "formula": "H3Pb", "spin": "doublet", "⟨S²⟩_in_ωB97M-V": 0.752, "starts_relaxed": {"by the learned potential": 16, "by DFT, until clearly higher": 3}, "in_PBE0-D3(BJ)": {"bonds_to_the_centre": [{"ligand": "H", "count": 3, "distances_Å": {"Pb–H": 1.774}, "bond_order": 0.95, "relaxed_force_constant_N_per_m": 178, "ligand's_intrinsic_charge_e": -0.11}], "angles_degrees": {"H–Pb–H": [109]}, "centre's_charge_e": {"intrinsic": 0.32, "Bader": 0.76}, "centre's_intrinsic_spin_population": 0.81, "dipole_moment_D": 0.5, "highest_filled_level_eV": -6.15, "orbital_gap_eV": 2.78, "zero_point_energy_kJ_per_mol": 42.6, "entropy_at_298_K_J_per_mol_K": 249, "strongest_harmonic_infrared_bands_[cm⁻¹,km/mol]": [[621, 125], [631, 81], [1697, 71], [1778, 608]], "atoms_Å": "Pb 0.000 0.000 0.000; H 1.727 0.344 -0.214; H -0.679 -0.529 -1.552; H -0.828 1.482 0.517"}}, {"species": "PbH2", "name": "lead dihydride", "formula": "H2Pb", "spin": "singlet", "spins_tried": ["singlet", "triplet"], "starts_relaxed": {"by the learned potential": 18, "by DFT, until clearly higher": 6}, "in_PBE0-D3(BJ)": {"bonds_to_the_centre": [{"ligand": "H", "count": 2, "distances_Å": {"Pb–H": 1.84}, "bond_order": 0.97, "relaxed_force_constant_N_per_m": 156, "ligand's_intrinsic_charge_e": -0.16}], "angles_degrees": {"H–Pb–H": [90]}, "centre's_charge_e": {"intrinsic": 0.32, "Bader": 0.74}, "dipole_moment_D": 1.43, "highest_filled_level_eV": -6.73, "orbital_gap_eV": 3.89, "zero_point_energy_kJ_per_mol": 23.8, "entropy_at_298_K_J_per_mol_K": 238, "strongest_harmonic_infrared_bands_[cm⁻¹,km/mol]": [[729, 49], [1623, 1054]], "atoms_Å": "Pb 0.000 0.000 0.000; H -1.639 -0.813 0.198; H 0.548 -1.363 -1.108"}}, {"species": "H", "name": "hydrogen atom", "formula": "H", "smiles": "[H]", "spin": "doublet", "⟨S²⟩_in_ωB97M-V": 0.75}], "run_times": ["search over shapes, conformers and spins, with the learned potential OrbMol-v2, 2 runs (3 to 4 atoms): 13 to 17 s each on 4 vCPUs (AMD EPYC, Intel Xeon).", "PBE0-D3(BJ) relaxations and vibrations, in the DFT code, 3 runs (1 to 4 atoms): 4 to 155 s each on 4 vCPUs (AMD EPYC, Intel Xeon).", "single points in four functionals, with PBE0's charges and bond orders, in the DFT code, 3 runs (1 to 4 atoms): 7 to 44 s each on 4 vCPUs (AMD EPYC, Intel Xeon).", "PBE0 single points without and with spin–orbit coupling, in the DFT code, 3 runs (1 to 4 atoms): 3 to 15 s each on 4 vCPUs (AMD EPYC).", "CCSD(T) in a triple-zeta basis, and MP2 in a quadruple-zeta one, in the DFT code (4 atoms): 10 s on 8 vCPUs (AMD EPYC).", "CCSD(T) in a triple-zeta basis, and MP2 in a quadruple-zeta one, in the DFT code, 2 runs (1 to 3 atoms): 2 to 10 s each on 4 vCPUs (AMD EPYC).", "PBE0-D3(BJ) single points of the two unrelaxed fragments, in the DFT code (3 atoms): 12 s on 4 vCPUs (AMD EPYC)."]}